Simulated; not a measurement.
{"formula": "La4Mn3RuSi4", "space_group": "P-4m2", "property": "relaxed structure and formation energy", "method": {"name": "r²SCAN", "program": "our DFT code", "known_error": "On magnetic metals in our tests, it missed measured formation enthalpies by 0.08 eV per atom and volumes by 2% on average. Its competing phases and elements may have used any of our builds. Put on one zero, their energies agreed within 0.13 meV per atom in nine of ten, but about one magnetic run in fifty ended in another state."}, "notes": ["A learned potential took the relaxation's first steps, and DFT finished it. No distortion of lower symmetry was looked for, except any that an order of spins or orbitals brings, so the crystal may be unstable against one.", "The hull is built from a list of measured and predicted phases of these elements, in the same method. Most of those were relaxed by a learned potential and then loosely by DFT, which in a few left the potential's cell as it was.", "In our tests the cohesive energies of 22 transition metals missed by 0.4 eV per atom on average, and a compound carries its elements' errors in proportion.", "The states at the Fermi level are averaged over about 0.1 eV.", "A label such as La1 counts that element's sites, in the structure's order.", "Our list of phases has no other structure of this formula, so none was compared.", "r²SCAN can give a metal moments that are too large, or that the real one lacks, and can choose the wrong order."], "caution": "Some of these results are doubtful; see the notes after them.", "values": {"formation_energy_eV_per_atom": -0.644, "energy_above_hull_meV_per_atom": 25, "cohesive_energy_eV_per_atom": 4.84, "band_gap_eV": 0.0, "states_at_fermi_level_per_eV_per_atom": 0.54, "unenhanced_sommerfeld_coefficient_mJ_per_K2_per_mol_of_atoms": 1.28, "density_g_per_cm3": 5.94, "volume_Å3_per_atom": 21.76, "magnetic_order": "ferrimagnetic", "kind_of_order_is_decided_in_this_method": false, "net_moment_μB_per_formula_unit": 1.93, "dimensions_of_bonding": 3, "is_polar": false, "nearest_neighbours_Å": {"Mn–Si": 2.47, "Ru–Si": 2.47, "La–Si": 3.12}, "neighbours": {"La1": "5 Si (4 at 3.12 and 1 at 3.70 Å), 4 Mn at 3.25 Å and 4 La at 3.95 Å [1 more Si at 3.97 Å]", "La2": "6 Si (4 at 3.13, 1 at 3.66 and 1 at 3.73 Å), 2 Mn at 3.18 Å, 2 Ru at 3.18 Å and 4 La at 3.95 Å", "Mn1 and Mn2": "4 Si at 2.55 Å, 4 Mn at 2.94 Å and 4 La at 3.25 Å", "Mn3": "4 Si at 2.47 Å, 4 Ru at 2.94 Å and 4 La at 3.18 Å", "Ru": "4 Si at 2.47 Å, 4 Mn at 2.94 Å and 4 La at 3.18 Å", "Si1": "2 Mn at 2.47 Å, 2 Ru at 2.47 Å and 6 La (4 at 3.13, 1 at 3.70 and 1 at 3.73 Å)", "Si2": "4 Mn at 2.55 Å and 5 La (4 at 3.12 and 1 at 3.66 Å) [1 more La at 3.97 Å]"}, "shortest_distances_of_other_pairs_Å": {"Si–Si": 3.97}, "lowest_mixture_of_other_formulas": [{"formula": "LaMnSi", "space_group": "P4/nmm", "share_of_atoms": 0.75, "formation_energy_eV_per_atom": -0.609, "structure_is_from": "the Materials Project"}, {"formula": "LaRuSi", "space_group": "P4/nmm", "share_of_atoms": 0.25, "formation_energy_eV_per_atom": -0.846, "structure_is_from": "the Materials Project"}], "energy_above_that_mixture_meV_per_atom": 25}, "structure": {"cell": {"a": 4.164, "c": 15.06}, "sites": [["La", "2g", 0, 0.5, 0.1661], ["La", "2g", 0, 0.5, 0.6594], ["Mn", "1a", 0, 0, 0], ["Mn", "1b", 0.5, 0.5, 0], ["Mn", "1c", 0.5, 0.5, 0.5], ["Ru", "1d", 0, 0, 0.5], ["Si", "2g", 0, 0.5, 0.4117], ["Si", "2g", 0, 0.5, 0.9026]], "relaxed_in": "r²SCAN", "before_relaxation": {"source": "a calculated one, made by putting other elements into a structure from the Materials Project or the Crystallography Open Database and relaxing it with the learned potential PET-OMat", "space_group": "P-4m2", "cell": {"a": 4.08, "c": 15.258}, "sites": [["La", "2g", 0, 0.5, 0.1581], ["La", "2g", 0, 0.5, 0.6611], ["Mn", "1a", 0, 0, 0], ["Mn", "1b", 0.5, 0.5, 0], ["Mn", "1c", 0.5, 0.5, 0.5], ["Ru", "1d", 0, 0, 0.5], ["Si", "2g", 0, 0.5, 0.4117], ["Si", "2g", 0, 0.5, 0.9133]]}}, "repeats": [{"of": "relaxation and ground state", "report": ["VASP relaxed La₄Mn₃RuSi₄ again in r²SCAN, from our DFT code's structure and magnetic order, with VASP's own PAW files and energies of the elements. Our DFT code's values are in brackets.", "It has space group P-4m2, with a = 4.162 Å (4.164 Å), c = 15.046 Å (15.060 Å), and no atom shifted by more than 0.007 Å within the cell.", "Formation energy: −0.643 eV per atom (−0.644).", "Volume: 21.72 Å³ per atom (21.76).", "Gap: 0.00 eV (0.00).", "Largest site moment: 3.62 μB (3.61).", "The repeat ended in the magnetic order that it was started in.", "The repeat started only from the ground state's magnetic order, so it doesn't test which order is lowest."], "run_times": {"this_calculation": ["The learned potential PET-OMat, finite-difference Hessian to precondition DFT's relaxation, 4 runs: from 7 s (12 atoms) to 9 s (24 atoms) on 4 vCPUs (AMD EPYC), summing to 33 s."]}}], "notes_on_the_results": {"notes": ["The formation energy is relative to double hcp La, antiferromagnetic δ-Mn (lower in r²SCAN than its usual form), hcp Ru and diamond Si.", "The magnetic order is undecided, since the lowest states are too close to rank with confidence."]}, "run_times": {"relaxation_and_ground_state": ["The learned potential PET-OMat, first guess at the structure, which DFT may not use (12 atoms): 12 s on 4 vCPUs (Intel Xeon).", "Our DFT code, r²SCAN single point, 14 runs (12 atoms, spin-polarised): from 34 s (200 k-points, light settings) to 93 s (196 k-points, light settings) on 4 vCPUs, summing to 14 min.", "Our DFT code, r²SCAN single point, 22 runs (spin-polarised): from 14 s (12 atoms, 243 k-points, light settings) to 5.0 min (24 atoms, 98 k-points, light settings) on 16 vCPUs (AMD EPYC), summing to 24 min.", "Our DFT code, r²SCAN relaxation, 8 runs (spin-polarised): from 17 s (12 atoms, 243 k-points, 2 steps) to 2.7 min (24 atoms, 100 k-points, 7 steps) on 16 vCPUs (AMD EPYC), summing to 10 min.", "Our DFT code, r²SCAN single point with band energies (12 atoms, 324 k-points, bands at 102 k-points, spin-polarised): 54 s on 16 vCPUs (AMD EPYC).", "Together these used 10 vCPU-hours."]}}